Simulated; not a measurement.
{"material": "amorphous Zr₅₀Hf₄₂La₈ oxide", "nominal_atomic_percent": {"Hf": 14.19, "La": 2.7, "O": 66.22, "Zr": 16.89}, "how_its_cells_were_made": "The learned potential PET-MAD-S 1.6 cooled 6 melts of about 99 atoms (starting temperature 4000 to 4500 K) at 88 to 300 K/ps, with its pressure corrected to DFT's, to 45% of their starting temperature, and then to 300 K in a few ps. VASP, in r²SCAN+rVV10 without spin, then relaxed each glass's atoms and volume at 0 K. Springs kept the hot anions from pairing. So fast a quench leaves more disorder than a real glass has, and the composition may really crystallise or unmix.", "cell": "Number 6 of 6. One cell's values scatter about the glass's.", "atoms_in_the_cell": {"Hf": 14, "La": 2, "O": 65, "Zr": 17}, "structure": {"method": "A learned potential's quench, last relaxed in r²SCAN+rVV10 by our DFT code.", "cubic_cell_side_angstrom": 10.64, "positions_angstrom": {"Hf": [[10.18, 9.72, 4.48], [7.66, 8.03, 3.45], [0.49, 3.78, 7.43], [2.66, 0.39, 9.58], [3.09, 3.88, 10.51], [1.42, 6.9, 5.19], [0.63, 9.24, 7.71], [4.02, 9.02, 7.04], [6.16, 10.43, 1.37], [1.81, 6.0, 2.16], [6.08, 3.66, 6.36], [7.4, 6.42, 0.8], [8.93, 4.86, 4.19], [4.46, 8.64, 3.77]], "La": [[4.03, 7.99, 0.12], [2.76, 0.97, 2.35]], "O": [[0.18, 8.55, 9.73], [1.46, 2.35, 6.27], [4.09, 0.02, 4.55], [1.49, 7.22, 7.72], [1.06, 7.56, 3.3], [2.58, 2.01, 0.18], [0.08, 4.97, 2.95], [0.71, 8.71, 5.68], [3.27, 4.44, 1.79], [3.02, 9.12, 8.88], [9.82, 10.56, 6.57], [1.96, 3.9, 8.71], [6.35, 9.72, 3.41], [5.63, 8.76, 5.66], [2.47, 5.33, 4.02], [4.64, 4.31, 7.99], [10.1, 5.39, 8.25], [7.75, 3.39, 5.31], [3.72, 6.95, 2.42], [4.47, 7.12, 7.57], [2.04, 10.05, 0.63], [7.34, 0.67, 5.7], [9.68, 1.06, 4.28], [1.6, 7.43, 0.74], [7.08, 5.21, 7.42], [8.62, 3.46, 2.55], [7.17, 7.68, 7.4], [7.76, 4.32, 0.13], [4.29, 9.5, 1.98], [5.15, 1.36, 2.16], [9.68, 2.45, 7.93], [9.75, 0.0, 0.67], [2.97, 5.96, 9.73], [6.7, 2.71, 8.11], [4.89, 5.08, 5.44], [7.56, 1.18, 2.57], [5.11, 2.01, 5.9], [7.96, 0.18, 8.6], [8.45, 8.8, 5.11], [9.46, 8.29, 7.61], [3.27, 7.87, 5.31], [1.77, 5.02, 6.31], [5.76, 7.02, 3.85], [5.11, 3.39, 10.55], [8.34, 6.22, 2.65], [4.85, 10.5, 10.36], [6.08, 5.14, 1.84], [9.43, 6.33, 0.18], [1.04, 4.89, 0.44], [0.75, 2.47, 2.71], [2.39, 10.26, 6.73], [6.87, 8.31, 1.31], [6.02, 6.36, 9.99], [9.82, 2.53, 0.32], [5.77, 3.27, 3.53], [0.71, 0.4, 8.9], [3.01, 2.43, 4.27], [7.0, 1.32, 0.11], [0.7, 10.4, 2.88], [9.32, 8.91, 2.72], [7.71, 6.21, 5.16], [10.18, 3.59, 5.39], [10.13, 6.18, 5.41], [3.87, 1.38, 8.23], [5.67, 10.03, 7.74]], "Zr": [[5.92, 6.79, 6.04], [3.19, 1.36, 6.12], [9.68, 1.4, 2.25], [0.66, 6.62, 9.64], [6.58, 3.0, 1.63], [0.4, 9.06, 1.28], [3.15, 5.58, 7.74], [6.32, 4.49, 9.26], [8.85, 6.51, 7.02], [9.78, 4.43, 1.06], [5.9, 1.0, 8.95], [9.04, 1.8, 6.02], [1.39, 3.54, 4.35], [7.69, 9.58, 6.94], [4.67, 5.18, 3.28], [9.51, 1.08, 9.56], [5.95, 1.13, 4.19]]}}, "density": {"method": "The volume that VASP's r²SCAN+rVV10 gave after the learned potential's quench.", "known_error": "It was 4% from the measured density (root mean square) in 45 oxide glasses and dense films.", "g_per_cm3": 7.4}, "thermal_conductivity": {"method": "Calculated by the harmonic theory of Allen and Feldman, in r²SCAN+rVV10 without spin, by our plane-wave PAW DFT code. That relaxed the cell's atoms again at its volume, to 0.003 eV/Å, and found its force constants by perturbation theory, at 500 eV and Γ. They were interpolated to 4×4×4 wavevectors, with the long-ranged forces of the Born charges. A mode's diffusivity sums its couplings to the others by the heat flux, and we gave that sum's delta function a Gaussian's standard deviation of 1.1 meV, which is four spacings of the lower half of the modes. The modes have Bose–Einstein statistics, and the structure is frozen at every temperature. Anharmonicity, the long free paths of sound waves, any electrons' heat and a film's interfaces are left out.", "known_error": "It usually reads low, and it failed its check on films. For about 55 bulk oxide glasses at room temperature, it gave a median 0.8 of the measured value, and 0.65 to 1.1 for eight in ten. About a quarter of those were measured as diffusivities, which we multiplied by our own heat capacities. For 19 oxide and nitride films the median was 0.8 too, but that range was 0.5 to 1.6, and it predicted the changes between one laboratory's films no better than assuming none. In–Zn and In–Ga–Zn oxides read 0.45 to 0.75, and no oxide of Hf or Zr could be checked. Other temperatures are nearly unchecked, and the cold values can be much lower still, as Si₃N₄'s was at 100 K.", "at_300_k_w_per_m_k": 0.953, "along_x_y_and_z_at_300_k_w_per_m_k": [0.901, 0.989, 0.969], "by_temperature_w_per_m_k": {"100 K": 0.448, "150 K": 0.64, "200 K": 0.782, "250 K": 0.882, "300 K": 0.953, "400 K": 1.04, "500 K": 1.09, "600 K": 1.12}}, "dielectric_response": {"method": "Perturbation theory in r²SCAN+rVV10 by our DFT code, on a shifted 2×2×2 mesh, with the ions' part from the harmonic modes at Γ. One soft mode can dominate that part in a cell.", "known_error": "These weren't themselves checked against measurements. In 356 oxide cells both constants were a median 2% above those of a method in VASP, whose static constant erred by about 25% against measured oxides. That one was 1.6 to 1.8 times too high for five of nine films with much La or Zr, and only 0.4 to 0.6 of the four highest measured constants, those of Nb₂O₅, SrTa₂O₆, LaLuO₃ and a bismuth borate.", "electronic_dielectric_constant": 4.68, "static_dielectric_constant": 24.6, "mean_born_charges_e": {"Hf": 5.08, "La": 4.33, "O": -2.57, "Zr": 5.16}}, "notes_on_the_results": {"remarks": ["2 of the 6 melts showed Bragg peaks at first, and ended amorphous only when cooled again, faster."]}, "run_times": ["r²SCAN+rVV10 relaxation, perturbation theory with a field and Allen–Feldman sums in our DFT code (98 atoms): 745 s on 16 vCPUs (AMD EPYC)."]}